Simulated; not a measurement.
{"formula": "Sr2Mg4Ag3Zn", "space_group": "P-4m2", "property": "orbital make-up of the electronic states", "method": {"name": "r²SCAN, with Löwdin's projections of the states", "program": "our DFT code", "known_error": "In our tests on 61 crystals, our DFT code and VASP agreed within 0.05 eV on a centre and 1 point on a share nine times in ten, but another choice of orbitals often changes a share by 10 to 60% of itself, and typically moves a centre by 0.1 eV, or by 0.3 for an early metal's d and 0.7 for a metal's p."}, "notes": ["Our DFT code projects the states on free atoms' orbitals, made orthogonal by Löwdin's method, and our own script averages over energy, so counts and shares are approximate.", "A shell's centre is the mean energy of the middle 80% of its filled states, over all its element's atoms, and its marks are the means around their 10% and 90% points. Its count includes its share of the bonds, so a formally empty shell has one too.", "In our tests against measurement (in arXiv:1505.05245 and arXiv:2007.11150), r²SCAN put the d states of Zn and Cd 1.6 to 3.2 eV too high.", "Energies are from the Fermi level, and states are counted down to −12 eV, or −17 for Zn 3d. A shell may have gaps between its marks, so its centre is a mean and needn't be a level. Weight in a distant band can pull a mark far out, and the centre too.", "Densities of states are of both spins, and are converged to about 5%, except beside narrow peaks and in dips. Those at the Fermi level are averaged over about 0.1 eV, so beside a steep edge they take in its tail.", "The empty d shell of Sr is projected on for the shares, and not for the counts.", "The d shell of Sr is wide enough to take in part of the neighbours' states, so its weight at the Fermi level can be too high."], "caution": "Some of these results are doubtful; see the notes after them.", "structure": {"cell": {"a": 4.768, "c": 10.976}, "sites": [["Sr", "2g", 0, 0.5, 0.2627], ["Mg", "1a", 0, 0, 0], ["Mg", "1b", 0.5, 0.5, 0], ["Mg", "2g", 0, 0.5, 0.6183], ["Ag", "1c", 0.5, 0.5, 0.5], ["Ag", "2g", 0, 0.5, 0.8659], ["Zn", "1d", 0, 0, 0.5]], "relaxed_in": "r²SCAN", "starting_structure": "a calculated one from the Alexandria database"}, "values": {"filled_shells": {"Ag 4d": {"electrons_per_atom": 9.9, "centre_eV": -5.22, "lower_mark_eV": -5.5, "upper_mark_eV": -5.0}, "Zn 3d": {"electrons_per_atom": 10.0, "centre_eV": -7.42, "lower_mark_eV": -7.5, "upper_mark_eV": -7.4}}, "states_at_the_fermi_level_per_eV_per_atom": 0.51, "mean_states_per_eV_per_atom_in_ranges_from_the_fermi_level": {"−1.5 to 0 eV": 0.39, "−0.3 to 0 eV": 0.47, "0 to 0.3 eV": 0.53, "0 to 1.5 eV": 0.51}, "shares_at_the_fermi_level_percent": {"Sr 4d": 34, "Ag 4d": 2, "the rest": 65}, "states_at_the_fermi_level_per_eV_per_atom_of_its_element": {"Sr 4d": 0.85, "Ag 4d": 0.027, "Zn 3d": 0.004}}, "ground_state": {"method": "r²SCAN", "program": "our DFT code", "energy_above_hull_meV_per_atom": 66, "magnetic_order": "none"}, "notes_on_the_results": {"notes": ["Within 1.5 eV of the Fermi level the density of states, per eV and atom and averaged over about 0.1 eV, is highest (0.61) at +0.50 eV. Within 1.5 eV of the Fermi level it is lowest (0.28) at −1.30 eV.", "The rest of the states lies in shells that aren't named, such as most elements' outer s, or in no orbital, as between the atoms. At the Fermi level it is so large that the named shells are a poor description. Most metals' empty p shells aren't projected on, so their neighbours' counts and shares take in part of that weight."]}, "run_times": {"this_property": ["Our DFT code, r²SCAN single point with density of states, 2 runs (10 atoms, 256 k-points, 1,176-point k-mesh for the density of states): 33 to 34 s each on 16 vCPUs (AMD EPYC).", "Of these, the runs added for the analysis of the shells (methods run: r²SCAN) used 9.1 vCPU-minutes.", "Of these, the runs added for the analysis of the Fermi level (methods run: r²SCAN) used 8.8 vCPU-minutes.", "A calculation may also rest on runs that weren't added for it."]}}